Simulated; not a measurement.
{"formula": "YAgSe2", "space_group": "P2_12_12_1", "property": "point defect", "of": {"defect": "Ho on Y's site"}, "method": {"name": "r²SCAN supercell at one k-point, searched from several starting structures in PBEsol, corrected for its size, and set against HSE06's band edges, with the 4f electrons of Ho held in the core, as many as Ho³⁺ has", "program": "VASP 6.6.1, with our DFT code for the band edges and the permittivity, and pydefect 0.10.1 for the correction", "known_error": "This sort of defect wasn't checked systematically, but donors' levels deeper than 0.1 eV were 0.4 eV from measured ones on average, and anion vacancies' 0.6 eV; any level at which the 4f shell of Ho gains or loses an electron is missing, and so is any charge that needs one; formation energies were 0.5 eV off for Schottky and Frenkel pairs, nearly all in halides, and a like calculation of neutral oxygen vacancies was 0.8 eV off."}, "notes": ["Charges from +2 to −2 were calculated, in a supercell of 64 atoms whose images lie 10.9 Å apart. There, at one mean-value k-point, away from Γ, VASP relaxed 15 defect structures with PBEsol, and then, with r²SCAN, the best at each charge that the defect held. A relaxation stops, often at its first step in the second functional, once it is predicted to gain under 4 meV more in the first or 8 meV in the second, and that gain is counted. One that runs out of steps may have up to 50 meV left. The size correction (after Kumagai and Oba) uses a static permittivity of 14.6 to 17.3 by axis.", "The 4f electrons of Ho are held in the core, so any band edge, level or trapping that they would bring is left out.", "An electron that might trap itself beside it wasn't sought. Only the nearest neighbours are listed, so longer bonds may be left out.", "The remaining notes are on the crystal's structure and ground state.", "A real form can lie above another if it is made at high pressure or temperature. DFT can also misrank two forms, as r²SCAN puts rutile above anatase, and hcp Co above bcc.", "r²SCAN puts Cu's and Ag's filled d levels too high, so such a compound's gap is typically 0.6 to 1.1 eV too narrow, and can close."], "values": {"host_band_gap_eV": 2.06, "stable_charges": [0], "transition_levels": [], "formation_energy_with_fermi_level_at_valence_band_top_eV": {"0": 0.1}, "formation_energy_with_fermi_level_in_mid_gap_eV": 0.1, "growth_for_these_energies": {"favours_the_defect": "most", "chemical_potentials_from_elements_at_0_K_eV": {"Ho": -4.91, "Y": -4.88}, "in_equilibrium_with": ["solid HoAgSe₂ (structure by analogy)"]}}, "structure": {"cell": {"a": 4.243, "b": 6.821, "c": 13.787}, "sites": [["Ag", "4a", 0.005, 0.2051, 0.3743], ["Y", "4a", 0.2302, 0.7055, 0.3725], ["Se", "4a", 0.2305, 0.5905, 0.7262], ["Se", "4a", 0.2349, 0.991, 0.5258]], "relaxed_in": "r²SCAN", "starting_structure": "a calculated one from the Materials Project"}, "ground_state": {"method": "r²SCAN", "program": "our DFT code", "energy_above_hull_meV_per_atom": 10, "magnetic_order": "none"}, "notes_on_the_results": {"notes": ["Aligned by the mean electrostatic potential, HSE06's valence-band top lies 0.33 eV below r²SCAN's, and its conduction-band bottom 0.16 eV above r²SCAN's, whose gap is 1.57 eV with the supercell's settings. Unless it is said below, a deep level stays put while those edges move, so its depth changes by that edge's shift.", "The defect is neutral at every Fermi level, with no level in the gap.", "At a charge of 0, it has 6 Se at 2.86 Å, where Y had 6 Se at 2.86 to 2.89 Å.", "The remaining notes are on the crystal's structure and ground state.", "The crystal lies 10 meV per atom above another structure of this formula, one built by analogy with a form of YAgTe₂, in space group P-42_1m."]}, "run_times": {"this_property": ["Our DFT code, r²SCAN single point (16 atoms, 24 k-points): 18 s on 4 vCPUs (AMD EPYC).", "Our DFT code, HSE06 single point with band energies (16 atoms, 24 k-points, bands at 2 k-points): 3.4 min on 16 vCPUs (AMD EPYC).", "Our DFT code, r²SCAN single point with band energies (16 atoms, 64 k-points, bands at 4 k-points): 32 s on 4 vCPUs (AMD EPYC).", "Our DFT code, r²SCAN DFPT Γ-point phonons, permittivity and Born charges with their ground state (16 atoms, 48 k-points, further k-points of its own for the field's response): 3.0 min on 16 vCPUs (AMD EPYC).", "pydefect, finite-size charge corrections, 13 runs: 2 to 4 s each on 4 vCPUs (AMD EPYC), summing to 33 s.", "Its runs, timed or not, include those on the perfect crystal, and any on an element, but not those behind its hull of competing phases."]}}